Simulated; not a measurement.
{"material": "Tm on Ga₂AsP(001)", "family": "semiconductors under one contact", "design": {"semiconductor": "Ga2AsP", "face": "(001)", "contact": "Tm"}, "name": "Tm on Ga₂AsP(001)", "semiconductor": "Ga2AsP", "semiconductor_face": "(001)", "contact": "Tm", "contact_structure": "hcp", "contact_space_group": "P6_3/mmc", "spin": "none, so any magnetic order is left out", "terminating_element": null, "segregated_element": null, "method": "Periodic cells of alternating semiconductor and contact, each with two interfaces and its own orientation of the contact, which takes the strain. The learned potential PET-MAD chose each cell's endings and arrangement. Our DFT code then relaxed all but the semiconductor's middle in r²SCAN (PAW, 480 eV). A barrier joins r²SCAN's Fermi level to the bulk's HSE06 band edges through the electrostatic potential in that middle, with spin–orbit coupling in the valence edge. It and the interface energy are means of the cell's two interfaces. The interface energy is against the bulk semiconductor and the strained contact, whose strain energy is the learned potential's, at the chemical potentials given, which are in the middle of any range that is left free, and against the pure element for any added atoms. That with no reservoir has each cell at the potentials that favour it least, of those that the two crystals allow with the difference between the two mixed elements held as given. A relaxation has settled once its forces are under 0.12 eV/Å and the next step promises under 0.03 eV, or once they are under 0.35 eV/Å and two steps have gained under 0.03 eV.", "check_against_measurements": {"summary": "The calculated electron barriers were compared with 84 published values, for cleanly laid metals and a few silicides on 16 semiconductors, and their difference between two semiconductors under one contact was 0.42 eV off (root mean square), or 0.38 eV without two partly finished cases. Diamond, SiC, GaN and ZnO were then set aside, as their barriers had been 0.6 to 1.2 eV off in separate checks of changing the contact, and on the other eleven it was 0.30 eV off, against 0.58 eV for predicting none, with barriers that were 0.16 eV too low on average, and nearly 0.4 eV on ZnS, ZnTe and CdTe. The difference between two contacts on one III–V crystal was worse than predicting none, and so was that between two nitrides or other such compounds on Si or Ge. On Ge, counting a later comparison, six of the seven contacts that were calculated under 0.35 eV measure 0.49 to 0.60. The ordered alloys, InAs, GaSb, AlSb, AlP, BP, BAs, BeTe, CdSe, the polar faces of CdS, compound contacts on any of these but Si and Ge, hole barriers, interface energies and the effect of changing the face are unchecked.", "properties": {"electron barrier": {"bar": "missed, with an error in a change of 0.42 eV, against a bar of 0.40 and 1.50 for predicting no change, once two partly finished cases are counted", "least_change_taken_as_resolved": "0.45 eV"}}, "failed": {"a barrier's change between two contacts on one III–V crystal": "an error in a change of 0.22 eV, against a bar of 0.40 and 0.17 for predicting no change", "a barrier's change between two nitrides or other such compounds on Si or Ge": "an error in a change of 0.36 eV, against a bar of 0.40 and 0.26 for predicting no change"}}, "known_limit": "Where our DFT code holds a lanthanide's 4f shell in the core, it uses pslibrary's PAW files with an added f projector. That projector was set by agreement with VASP, so a repeat in VASP isn't wholly independent.", "notes": ["arsenic's chemical potential is against its layers as r²SCAN relaxed them, which lie much further apart than in grey arsenic", "the 4f electrons of Tm are held in the core, as for a trivalent atom", "every interface is clean and at 0 K; the search lets the outer 3 to 4 Å of each crystal mix, which for a reactive metal can take up most or all of the contact, as that may be only 11 Å thick", "the search is short and can miss the lowest arrangement, and the barriers have no image lowering or band bending", "the k-mesh is shifted to leave out the zone's centre, so states at a band's very edge aren't sampled; a negative barrier means that the Fermi level lies in the band, and its size is rough", "VASP supplied the band edges' small steps from the k-mesh to the true extrema, and the spin–orbit shift", "the learned potential was given Y in place of Tm", "the two mixed elements' chemical potentials differ as the energies of formation of GaAs and GaP do, or as nearly as the contact allows", "Ga₂AsP is an ordered crystal, which stands for the alloy with equal parts"], "caution": "Some of these results are doubtful; see the notes after them.", "electron_barrier_eV": 0.48, "hole_barrier_eV": 1.33, "hse06_band_gap_eV": 1.81, "interface_energy_J_per_m2": -3.86, "interface_energy_with_no_reservoir_J_per_m2": -3.56, "values_are": "means over the cells", "cells_without_a_result": 0, "barrier_standard_error_eV": 0.14, "barrier_standard_error_is": "from the 0.14 eV by which such a contact's cells usually scatter", "chemical_potentials_against_the_elements_eV": {"Ga": -0.44, "As": -0.44, "P": -0.59, "Tm": 0.0}, "cells": [{"contact_face": "(10-10)", "contact_strains_percent": [-1.2, -4.2], "area_angstrom2": 92.7, "formula": "As30Ga54P32Tm38", "electron_barrier_eV": 0.48, "hole_barrier_eV": 1.33, "interface_energy_J_per_m2": -3.86, "rough_electron_barriers_at_the_semiconductors_upper_and_lower_faces_from_the_field_in_its_middle_eV": [0.58, 0.38], "depth_of_the_deepest_atom_whose_bonding_differs_from_the_bulks_angstrom": 4.3, "k_mesh": [4, 4, 1], "largest_force_eV_per_angstrom": 0.052, "relaxation_settled": true, "thickest_mixed_layer_angstrom": 7.7, "contact_atoms": 38, "contact_atoms_over_3.6_angstrom_from_the_semiconductors": 0, "structure_from_the_learned_potential": {"lattice_angstrom": [[3.93, 7.861, 0.0], [-7.861, 7.861, 0.0], [-2.182, -0.842, 38.598]], "species": ["Tm", "P", "P", "P", "Tm", "Tm", "P", "P", "P", "Tm", "Tm", "Tm", "Ga", "Tm", "Tm", "Ga", "P", "Tm", "Ga", "Ga", "Ga", "Ga", "Tm", "Tm", "Tm", "Tm", "Tm", "As", "As", "As", "As", "As", "As", "Ga", "Ga", "Ga", "Ga", "Ga", "Ga", "P", "P", "P", "P", "P", "P", "Ga", "Ga", "Ga", "Ga", "Ga", "Ga", "As", "As", "As", "As", "As", "As", "Ga", "Ga", "Ga", "Ga", "Ga", "Ga", "P", "P", "P", "P", "P", "P", "Ga", "Ga", "Ga", "Ga", "Ga", "Ga", "As", "As", "As", "As", "As", "As", "Ga", "Ga", "Ga", "Ga", "Ga", "Ga", "P", "P", "P", "P", "P", "P", "Ga", "Ga", "Ga", "Ga", "Ga", "Ga", "As", "As", "As", "As", "As", "As", "Ga", "Ga", "Ga", "Ga", "Ga", "Ga", "P", "P", "P", "P", "P", "P", "Tm", "Tm", "Tm", "Tm", "Ga", "Ga", "Ga", "Ga", "Tm", "Tm", "Ga", "P", "As", "Tm", "As", "Tm", "Tm", "Tm", "As", "As", "Ga", "Tm", "Tm", "Tm", "Tm", "As", "Tm", "Tm", "Tm", "Tm", "Tm", "As", "Tm", "Tm", "Tm", "Tm", "Tm"], "cartesian_positions_angstrom": [[-2.959, 11.107, -18.244], [-5.57, 9.482, -17.311], [2.4, 7.581, -18.209], [-2.09, 9.685, -16.122], [-1.066, 5.064, -16.081], [-0.714, 11.946, -15.677], [1.726, 10.248, -15.794], [-3.244, 6.416, -15.158], [-3.344, 13.225, -16.335], [2.484, 7.332, -15.426], [-5.827, 7.531, -14.921], [-4.4, 10.994, -14.906], [1.194, 4.998, -14.01], [-1.01, 8.075, -14.212], [-0.776, 2.686, -13.412], [-0.725, 5.614, -12.464], [3.884, 7.943, -13.201], [-3.742, 5.522, -12.63], [-3.849, 8.621, -13.025], [-2.827, 13.056, -13.013], [-2.149, 10.609, -12.922], [0.329, 10.213, -12.375], [-5.753, 11.815, -11.206], [1.866, 7.785, -11.278], [-6.046, 7.759, -11.114], [-1.895, 7.937, -10.778], [-1.936, 3.908, -10.247], [0.104, 5.9, -9.826], [-4.021, 9.84, -10.038], [0.042, 1.905, -10.028], [-3.938, 5.952, -9.821], [-4.027, 13.738, -9.976], [0.046, 9.765, -9.772], [-2.05, 13.725, -8.374], [-2.068, 9.942, -8.388], [2.054, 5.879, -8.266], [-5.853, 9.777, -8.338], [-1.981, 6.02, -8.193], [-1.888, 1.795, -8.247], [-1.98, 11.814, -6.987], [-5.914, 7.828, -6.988], [1.963, 3.887, -6.978], [1.982, 7.798, -6.896], [-1.946, 3.916, -7.003], [-1.967, 7.97, -6.953], [-3.93, 3.931, -5.61], [-3.93, 7.862, -5.61], [-3.93, 11.792, -5.61], [0.0, 0.0, -5.61], [0.0, 3.931, -5.61], [0.0, 7.862, -5.61], [-3.93, 5.896, -4.171], [-3.93, 9.827, -4.171], [-3.93, 13.758, -4.171], [0.0, 1.965, -4.171], [0.0, 5.896, -4.171], [0.0, 9.827, -4.171], [-1.965, 13.758, -2.731], [-5.896, 9.827, -2.731], [1.965, 5.896, -2.731], [1.965, 9.827, -2.731], [-1.965, 5.896, -2.731], [-1.965, 9.827, -2.731], [-1.965, 11.792, -1.39], [-5.896, 7.862, -1.39], [1.965, 3.931, -1.39], [1.965, 7.862, -1.39], [-1.965, 3.931, -1.39], [-1.965, 7.862, -1.39], [-3.93, 3.931, -0.048], [-3.93, 7.862, -0.048], [-3.93, 11.792, -0.048], [0.0, 0.0, -0.048], [0.0, 3.931, -0.048], [0.0, 7.862, -0.048], [-3.93, 5.896, 1.39], [-3.93, 9.827, 1.39], [-3.93, 13.758, 1.39], [0.0, 1.965, 1.39], [0.0, 5.896, 1.39], [0.0, 9.827, 1.39], [-1.965, 13.758, 2.83], [-5.896, 9.827, 2.83], [1.965, 5.896, 2.83], [1.965, 9.827, 2.83], [-1.965, 5.896, 2.83], [-1.965, 9.827, 2.83], [-1.965, 11.792, 4.172], [-5.896, 7.862, 4.172], [1.965, 3.931, 4.172], [1.965, 7.862, 4.172], [-1.965, 3.931, 4.172], [-1.965, 7.862, 4.172], [-3.93, 3.931, 5.513], [-3.93, 7.862, 5.513], [-3.93, 11.792, 5.513], [0.0, 0.0, 5.513], [0.0, 3.931, 5.513], [0.0, 7.862, 5.513], [-3.829, 5.909, 6.95], [-3.905, 9.823, 6.922], [-3.991, 13.782, 7.052], [-0.062, 1.967, 6.932], [-0.029, 5.906, 7.058], [0.034, 9.8, 6.918], [-1.896, 9.733, 8.316], [-5.915, 9.829, 8.268], [-5.783, 5.987, 8.29], [1.91, 9.743, 8.417], [-1.985, 5.847, 8.573], [1.844, 5.995, 8.609], [-1.993, 7.882, 9.892], [-5.784, 7.823, 9.958], [-2.008, 11.771, 9.574], [-5.896, 12.154, 10.324], [-2.062, 3.775, 9.804], [2.032, 8.01, 10.111], [-4.032, 10.001, 10.403], [0.164, 2.138, 10.519], [-3.745, 13.857, 10.656], [-0.157, 9.432, 11.235], [-5.404, 4.069, 11.86], [-2.7, 7.733, 12.318], [-4.946, 6.55, 12.005], [-0.19, 6.545, 12.781], [2.098, 4.455, 13.179], [-2.325, 4.477, 12.342], [-3.232, 10.343, 13.114], [0.041, 2.601, 13.216], [-3.326, 14.263, 13.591], [2.297, 8.192, 13.361], [0.633, 10.27, 14.306], [-1.244, 12.316, 14.815], [-1.559, 8.401, 14.913], [-5.772, 8.825, 14.163], [0.856, 6.392, 15.448], [-3.049, 6.105, 16.017], [-3.731, 10.67, 15.555], [-1.129, 4.126, 15.287], [-4.223, 14.002, 16.262], [1.225, 9.091, 16.89], [-4.254, 8.131, 17.55], [-6.25, 5.983, 18.403], [-6.052, 11.39, 17.203], [-0.73, 6.453, 17.886], [-2.433, 10.93, 18.208], [4.323, 8.691, 18.46], [-3.509, 4.675, 18.626], [-1.039, 3.349, 18.028], [-0.188, 3.995, 20.694], [-2.157, 8.142, 20.841], [-5.005, 13.867, 19.976], [-2.619, 1.388, 20.546], [-5.452, 6.831, 21.034]]}, "structure_relaxed_in_r2scan": {"lattice_angstrom": [[3.93, 7.861, 0.0], [-7.861, 7.861, 0.0], [-2.15, -0.871, 37.925]], "species": ["Tm", "P", "P", "P", "Tm", "Tm", "P", "P", "P", "Tm", "Tm", "Tm", "Ga", "Tm", "Tm", "Ga", "P", "Tm", "Ga", "Ga", "Ga", "Ga", "Tm", "Tm", "Tm", "Tm", "Tm", "As", "As", "As", "As", "As", "As", "Ga", "Ga", "Ga", "Ga", "Ga", "Ga", "P", "P", "P", "P", "P", "P", "Ga", "Ga", "Ga", "Ga", "Ga", "Ga", "As", "As", "As", "As", "As", "As", "Ga", "Ga", "Ga", "Ga", "Ga", "Ga", "P", "P", "P", "P", "P", "P", "Ga", "Ga", "Ga", "Ga", "Ga", "Ga", "As", "As", "As", "As", "As", "As", "Ga", "Ga", "Ga", "Ga", "Ga", "Ga", "P", "P", "P", "P", "P", "P", "Ga", "Ga", "Ga", "Ga", "Ga", "Ga", "As", "As", "As", "As", "As", "As", "Ga", "Ga", "Ga", "Ga", "Ga", "Ga", "P", "P", "P", "P", "P", "P", "Tm", "Tm", "Tm", "Tm", "Ga", "Ga", "Ga", "Ga", "Tm", "Tm", "Ga", "P", "As", "Tm", "As", "Tm", "Tm", "Tm", "As", "As", "Ga", "Tm", "Tm", "Tm", "Tm", "As", "Tm", "Tm", "Tm", "Tm", "Tm", "As", "Tm", "Tm", "Tm", "Tm", "Tm"], "cartesian_positions_angstrom": [[-3.069, 11.12, -17.91], [-5.577, 9.445, -16.936], [2.347, 7.569, -17.806], [-2.082, 9.728, -15.838], [-1.216, 5.036, -15.891], [-0.776, 12.003, -15.607], [1.606, 10.238, -15.457], [-3.359, 6.417, -15.057], [-3.396, 13.234, -16.017], [2.418, 7.325, -15.132], [-5.884, 7.543, -14.72], [-4.405, 10.978, -14.673], [1.088, 4.91, -14.04], [-1.043, 7.932, -14.092], [-0.704, 2.628, -13.244], [-0.786, 5.514, -12.446], [3.879, 7.906, -13.02], [-3.749, 5.472, -12.59], [-3.797, 8.617, -12.89], [-2.944, 13.032, -12.929], [-1.987, 10.608, -13.044], [0.407, 10.11, -12.321], [-5.749, 11.893, -11.224], [1.95, 7.839, -11.056], [-6.011, 7.783, -11.052], [-1.883, 7.866, -10.742], [-1.959, 3.886, -10.267], [0.138, 5.885, -9.83], [-4.023, 9.871, -10.059], [0.11, 1.972, -10.093], [-3.917, 5.931, -9.833], [-4.023, 13.754, -9.919], [0.032, 9.744, -9.744], [-2.029, 13.737, -8.375], [-2.075, 9.938, -8.411], [2.037, 5.886, -8.244], [-5.857, 9.782, -8.375], [-1.937, 6.002, -8.211], [-1.888, 1.832, -8.263], [-1.982, 11.814, -6.982], [-5.911, 7.84, -6.976], [1.972, 3.885, -6.965], [1.984, 7.825, -6.888], [-1.953, 3.926, -6.989], [-1.966, 7.962, -6.956], [-3.93, 3.931, -5.61], [-3.93, 7.862, -5.61], [-3.93, 11.792, -5.61], [0.0, 0.0, -5.61], [0.0, 3.931, -5.61], [0.0, 7.862, -5.61], [-3.93, 5.896, -4.171], [-3.93, 9.827, -4.171], [-3.93, 13.758, -4.171], [0.0, 1.965, -4.171], [0.0, 5.896, -4.171], [0.0, 9.827, -4.171], [-1.965, 13.758, -2.731], [-5.896, 9.827, -2.731], [1.965, 5.896, -2.731], [1.965, 9.827, -2.731], [-1.965, 5.896, -2.731], [-1.965, 9.827, -2.731], [-1.965, 11.792, -1.39], [-5.896, 7.862, -1.39], [1.965, 3.931, -1.39], [1.965, 7.862, -1.39], [-1.965, 3.931, -1.39], [-1.965, 7.862, -1.39], [-3.93, 3.931, -0.048], [-3.93, 7.862, -0.048], [-3.93, 11.792, -0.048], [0.0, 0.0, -0.048], [0.0, 3.931, -0.048], [0.0, 7.862, -0.048], [-3.93, 5.896, 1.39], [-3.93, 9.827, 1.39], [-3.93, 13.758, 1.39], [0.0, 1.965, 1.39], [0.0, 5.896, 1.39], [0.0, 9.827, 1.39], [-1.965, 13.758, 2.83], [-5.896, 9.827, 2.83], [1.965, 5.896, 2.83], [1.965, 9.827, 2.83], [-1.965, 5.896, 2.83], [-1.965, 9.827, 2.83], [-1.965, 11.792, 4.172], [-5.896, 7.862, 4.172], [1.965, 3.931, 4.172], [1.965, 7.862, 4.172], [-1.965, 3.931, 4.172], [-1.965, 7.862, 4.172], [-3.93, 3.931, 5.513], [-3.93, 7.862, 5.513], [-3.93, 11.792, 5.513], [0.0, 0.0, 5.513], [0.0, 3.931, 5.513], [0.0, 7.862, 5.513], [-3.85, 5.914, 6.957], [-3.907, 9.822, 6.912], [-3.991, 13.793, 7.042], [-0.085, 1.956, 6.909], [0.01, 5.92, 7.045], [0.043, 9.807, 6.924], [-1.888, 9.819, 8.324], [-5.943, 9.883, 8.24], [-5.813, 6.024, 8.327], [1.914, 9.779, 8.464], [-1.95, 5.904, 8.537], [1.864, 6.037, 8.676], [-1.998, 7.948, 9.842], [-5.755, 7.787, 10.098], [-2.053, 11.829, 9.586], [-5.84, 12.196, 10.4], [-1.926, 3.855, 9.754], [2.074, 8.073, 10.19], [-4.086, 10.015, 10.344], [0.222, 2.188, 10.524], [-3.727, 13.851, 10.71], [-0.204, 9.216, 11.416], [-5.366, 3.94, 11.839], [-2.684, 7.648, 12.261], [-4.916, 6.448, 12.081], [-0.219, 6.483, 12.838], [2.056, 4.415, 13.102], [-2.302, 4.322, 12.28], [-3.259, 10.257, 13.031], [-0.001, 2.593, 13.171], [-3.438, 14.249, 13.543], [2.277, 8.188, 13.356], [0.609, 10.267, 14.287], [-1.311, 12.3, 14.829], [-1.568, 8.44, 14.905], [-5.836, 8.794, 13.993], [0.797, 6.471, 15.337], [-3.093, 6.12, 15.808], [-3.777, 10.638, 15.434], [-1.165, 4.177, 15.146], [-4.338, 13.912, 16.143], [1.076, 9.194, 16.894], [-4.313, 8.103, 17.382], [-6.243, 5.937, 18.075], [-6.11, 11.262, 16.956], [-0.768, 6.4, 17.68], [-2.464, 10.887, 18.0], [4.26, 8.648, 18.222], [-3.507, 4.635, 18.43], [-1.02, 3.393, 17.783], [-0.244, 3.995, 20.44], [-2.146, 8.128, 20.478], [-5.047, 13.823, 19.651], [-2.58, 1.31, 20.402], [-5.43, 6.911, 20.6]]}}], "notes_on_the_results": {"notes": ["in cell 1 the two interfaces together are rich in the semiconductor's anions, as the search could choose among a face's endings and add atoms; a real contact with fewer to draw on could have another barrier", "in cell 1 none of the contact's atoms is clear of the semiconductor's, so the Fermi level is the reacted layer's, which needn't be a metal", "in its cell the two crystals have mixed, so the interface isn't abrupt: the barrier there is that of the mixed layer found, and not of the contact's own crystal and face, and the interface energy includes the heat of that reaction, as far as this thin cell and short search let it go", "the search could add or remove atoms at the chemical potentials given, as if from a reservoir, and the interface energy includes what that gained; had the two crystals been their only source, with pure elements left over or the alloy's proportions shifted, the same cells would give −3.56 J/m², or less if those elements reacted in turn", "in cell 1 the thin contact has sheared, changed its structure or lost its order, as most atoms in its middle have left its crystal's sites, and the interface energy includes what that gained", "the learned potential has this contact's own cell up to 4% from r²SCAN's, so its choice of cells, and the strain energy that the interface energy rests on, are less sure", "along (001) this ordered alloy is a stack of pure planes, and the search tried only three of each face's four endings, so which parent compound's layer meets the contact, and a surplus of up to a plane, may come from that limit or from only a slight preference"]}, "run_times": ["structure search with the learned potential PET-MAD, 3 runs (105 to 156 atoms): 531 to 722 s each on 16 vCPUs (AMD EPYC).", "r²SCAN relaxation in our DFT code (154 atoms): 361 s on 16 vCPUs (AMD EPYC).", "r²SCAN single point in our DFT code (154 atoms): 636 s on 60 vCPUs (AMD EPYC)."]}